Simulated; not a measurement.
{"formula": "Sr2RhAg", "space_group": "P4/mmm", "property": "Bader charges", "method": {"name": "r²SCAN, with Bader's analysis of the density", "program": "our DFT code", "known_error": "In our tests on over 100 crystals, our DFT code's and VASP's mean charges of an element differed by 0.01 e in the median, and by about 0.3 e at most, in perchlorates, where our DFT code's match a calculation with all the electrons."}, "notes": ["A Bader charge is not an oxidation state: in a salt it's usually smaller, and in an alloy it also counts how the atoms share the space.", "Our own script averages the atoms' charges, and gives any maximum of the density on a bond between two like atoms of a non-metal or metalloid to those atoms.", "Electrons between the atoms, as in an electride, count as an atom's unless the density has a maximum there."], "structure": {"cell": {"a": 3.654, "c": 7.85}, "sites": [["Sr", "2g", 0, 0, 0.2243], ["Rh", "1c", 0.5, 0.5, 0], ["Ag", "1d", 0.5, 0.5, 0.5]], "relaxed_in": "r²SCAN", "starting_structure": "a calculated one from the Alexandria database"}, "values": {"mean_charges_e": {"Sr": 1.25, "Rh": -1.54, "Ag": -0.96}, "mean_basin_volumes_Å3": {"Sr": 19.5, "Rh": 31.7, "Ag": 34.0}}, "ground_state": {"method": "r²SCAN", "program": "our DFT code", "energy_above_hull_meV_per_atom": 83, "magnetic_order": "none"}, "run_times": {"this_property": ["Our DFT code, r²SCAN single point with Bader charges (4 atoms, 1,944 k-points): 18 s on 4 vCPUs (Intel Xeon)."]}}